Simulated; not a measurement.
{"formula": "Mg3CdTe4", "space_group": "P-4m2", "property": "surface energy and band edges", "of": {"face": "(1 1 4)", "termination": "Mg3CdTe4, with Mg3CdTe4 at 2.28 Å beneath it as cut"}, "method": {"name": "r²SCAN+rVV10 on a slab, with HSE06 for the band edges that are marked so", "program": "dft", "known_error": "In our tests on ten faces, ionisation energies were on average 0.4 eV off in HSE06 and 0.8 in r²SCAN, and up to 1.1 and 1.7 too low (MgO), and seven faces' affinities 0.3 and 0.4 eV off on average, and up to 0.9 and 1.2; the surface energy is untested."}, "notes": ["The cut breaks 5.1 Mg–Te (2.78 to 2.79 Å) and 1.7 Cd–Te (2.82 Å) bonds per nm², for the two new faces together.", "The slab is bare and stoichiometric. A learned potential (PET-OMat) chose its cut and starting positions, from which r²SCAN+rVV10 relaxed it, with its middle held. A reconstruction may have been missed.", "The remaining notes are on the crystal's structure and ground state.", "The gap in r²SCAN+rVV10 is typically 20 to 30% too narrow, by our tests.", "With spin–orbit coupling a gap in r²SCAN+rVV10 is usually too narrow, so it needn't be nearer the real one than the gap without."], "values": {"surface_energy_J_per_m2": 0.45, "ionisation_energy_eV": 5.96, "electron_affinity_eV": 3.51, "ionisation_energy_hse06_eV": 6.19, "electron_affinity_hse06_eV": 3.42, "gap_at_face_eV": 2.46, "tensile_surface_stress_averaged_over_directions_N_per_m": 0.2, "outer_atoms_move_out_from_slab_middle_A": {"Te": 0.2, "Mg": -0.52, "Cd": -0.58}}, "structure": {"cell": {"a": 4.571, "c": 12.894}, "sites": [["Mg", "1a", 0, 0, 0], ["Mg", "2f", 0.5, 0.5, 0.2484], ["Cd", "1d", 0, 0, 0.5], ["Te", "2g", 0, 0.5, 0.1243], ["Te", "2g", 0, 0.5, 0.6285]], "relaxed_in": "r²SCAN+rVV10", "starting_structure": "a calculated one, made by putting other elements into a structure from the Materials Project or the Crystallography Open Database and relaxing it with the learned potential PET-OMat", "slab": {"atoms": 64, "thickness_A": 18.3, "surface_cell": {"a": 6.46, "b": 18.26, "gamma": 90.0}}}, "ground_state": {"method": "r²SCAN+rVV10", "program": "dft", "energy_above_hull_meV_per_atom": 2, "magnetic_order": "none"}, "notes_on_the_results": {"notes": ["The values leave out spin–orbit coupling, which takes the crystal's gap from 2.46 to 2.21 eV, and can move both band edges."]}, "run_times": {"this_property": ["The learned potential PET-OMat, first guess at the structure, which DFT may not use (8 atoms): 11 s on 4 vCPUs (Intel Xeon).", "The learned potential PET-OMat, screening and relaxations of candidate slabs, 3 runs (at most 128 atoms): from 29 s (1 face) to 5.1 min (14 faces) on 16 vCPUs, summing to 6.3 min.", "r²SCAN+rVV10 single point, 8 runs: from 8 s (8 atoms, 60 k-points) to 4.3 min (40 atoms, 10 k-points, cell with vacuum) on 4 vCPUs, summing to 6.6 min.", "r²SCAN+rVV10 single point, 5 runs (cell with vacuum): from 19 s (32 atoms, 16 k-points) to 74 s (64 atoms, 8 k-points) on 16 vCPUs, summing to 3.3 min.", "r²SCAN+rVV10 relaxation in a fixed cell, 4 runs (cell with vacuum): from 14 s (32 atoms, 9 k-points, 5 steps) to 47 s (40 atoms, 8 k-points, 4 steps) on 16 vCPUs (AMD EPYC), summing to 1.9 min.", "r²SCAN+rVV10 relaxation in a fixed cell, 2 runs (cell with vacuum, 4 steps): 27 s (16 atoms, 9 k-points) and 1.9 min (40 atoms, 3 k-points) on 4 vCPUs (Intel Xeon 6975P-C).", "r²SCAN+rVV10 single point with band energies, 3 runs (cell with vacuum): from 38 s (32 atoms, 16 k-points, bands at 10 k-points) to 2.4 min (64 atoms, 8 k-points, bands at 10 k-points) on 16 vCPUs (AMD EPYC), summing to 4.2 min.", "r²SCAN+rVV10 single point with band energies (8 atoms, 36 k-points, bands at 1 k-point): 10 s on 4 vCPUs (Intel Xeon Platinum 8259CL).", "HSE06 single point with band energies (8 atoms, 36 k-points, bands at 2 k-points): 38 s on 16 vCPUs (Intel Xeon).", "HSE06 single point, 2 runs (cell with vacuum): 2.0 min (16 atoms, 4 k-points) and 3.0 min (24 atoms, 3 k-points) on 16 vCPUs (AMD EPYC).", "HSE06 single point (40 atoms, 2 k-points, cell with vacuum): 11 min on 32 vCPUs (AMD EPYC).", "Together these used 12 vCPU-hours.", "These runs were for 3 cuts of its faces together."]}}